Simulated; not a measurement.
{"formula": "Rb2NaTl3Cl6", "space_group": "C2/m", "property": "effective masses", "method": {"name": "r²SCAN+rVV10 without spin–orbit coupling or phonons, as the bare bands' conductivity masses, averaged over each edge's carriers at 300 K", "program": "The DFT code and BoltzTraP2 26.3.1"}, "notes": ["A carrier's mass is the harmonic mean over directions.", "The distance to the next band is the least at one k-point, among the states within 0.1 eV of the edge.", "Spin–orbit coupling on its heavy atoms can change the masses markedly.", "Coordinates of k are in the reciprocal axes of the conventional cell.", "The remaining notes are on the crystal's structure and ground state.", "Without spin–orbit coupling, the gap in r²SCAN+rVV10 of a halide of Tl or Pb is typically about 10% too narrow.", "With spin–orbit coupling a gap in r²SCAN+rVV10 is usually too narrow, so it needn't be nearer the real one than the gap without."], "caution": "Some of these results are doubtful; see the notes after them.", "structure": {"cell": {"a": 7.759, "b": 13.248, "c": 7.693, "beta": 109.15}, "sites": [["Rb", "4g", 0, 0.3361, 0], ["Na", "2a", 0, 0, 0], ["Tl", "2d", 0, 0.5, 0.5], ["Tl", "4h", 0, 0.1728, 0.5], ["Cl", "4i", 0.2196, 0, 0.7453], ["Cl", "8j", 0.2242, 0.1492, 0.2297]], "relaxed_in": "r²SCAN+rVV10", "starting_structure": "a calculated one from the Alexandria database"}, "values": {"electron_mass_mₑ": 0.53, "electron_masses_by_direction_mₑ": {"at 6° from a": 0.47, "along b": 0.5, "at 6° from the normal to the ab plane": 0.67}, "electron_density_of_states_mass_mₑ": 0.52, "effective_density_of_conduction_states_at_300_K_per_cm3": 9.4e+18, "conduction_bottom_at": "zone-boundary point k = (0, 0, 0.5)", "distance_to_the_next_conduction_band_eV": 0.63, "hole_mass_mₑ": 3.5, "hole_masses_by_direction_mₑ": {"at 7° from [101]": 1.8, "at 6° from [10−1]": 6.4, "along b": 6.5}, "hole_density_of_states_mass_mₑ": 8.2, "effective_density_of_valence_states_at_300_K_per_cm3": 5.9e+20, "valence_top_at": "near k = (0.6, 0, 0.02)", "distance_to_the_next_valence_band_eV": 0.0}, "ground_state": {"method": "r²SCAN+rVV10", "program": "dft", "energy_above_hull_meV_per_atom": 37, "magnetic_order": "none"}, "notes_on_the_results": {"notes": ["The valence band comes within 0.02 eV of its top at the zone-boundary point k = (0, 0, 0.5) too."], "on_the_method": {"known_error": "We have no test on bands as narrow as its holes', whose masses depend strongly on the functional, and whose real carriers often hop as small polarons."}}, "run_times": {"this_property": ["r²SCAN+rVV10 single point with band energies, 5 runs (12 atoms, 3×3×3 k-mesh): from 9 s (bands at 52 k-points) to 21 s (bands at 320 k-points) on 16 vCPUs (Intel Xeon), summing to 77 s.", "r²SCAN+rVV10 single point with band energies (12 atoms, 3×3×3 k-mesh, bands at 1 k-point): 10 s on 4 vCPUs (Intel Xeon).", "BoltzTraP2, band interpolation and Boltzmann transport (12 atoms, 4 bands, 555 irreducible k-points): 6 s on 4 vCPUs (Intel Xeon).", "Together these used 22 vCPU-minutes."]}}